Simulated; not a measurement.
{"formula": "Na2GeO3", "space_group": "Cmc2_1", "property": "Seebeck coefficient against doping and temperature", "of": {"carriers": "electrons"}, "method": {"name": "Boltzmann equation at a constant relaxation time, on r²SCAN's bands with spin–orbit coupling", "program": "The DFT code and BoltzTraP2 26.3.1", "known_error": "In our only tests with gaps over 1 eV in r²SCAN, on three oxides and TiCoSb, whose gaps reach 2.2 eV, it fell short of all 14 measured coefficients, typically by a third."}, "notes": ["BoltzTraP2 interpolated the bands from 119 k-points that symmetry leaves distinct, and misses further points near the edges by about 2 meV.", "Each mass is that of one parabolic band with as many electrons and the same conductivity or Seebeck coefficient.", "The values without an axis are for grains of all orientations side by side.", "While one sign of carrier conducts, the coefficient depends on how the relaxation time changes with energy, and not on its length. The second set of values has scattering in proportion to the density of states, which in doped crystals missed measurements by more, nearly always falling short, and sometimes had the wrong sign.", "The highest power factor is sought among the dopings of 10¹⁷ to 10²¹ per cm³ that give the coefficient the carriers' own sign, and leave the Fermi level within 0.5 eV of the gap.", "Doping only moves the Fermi level in the static crystal's bands, which is crude at 10²¹ per cm³. Phonon drag and polarons are left out, and whether the crystal can be so doped or so heated isn't calculated.", "The remaining notes are on the crystal's structure and ground state.", "The gap in r²SCAN is typically 20 to 30% too narrow, by our tests."], "caution": "Some of these results are doubtful; see the notes after them.", "structure": {"cell": {"a": 10.85, "b": 6.219, "c": 4.888}, "sites": [["Na", "8b", 0.1676, 0.161, 0], ["Ge", "4a", 0, 0.3358, 0.4626], ["O", "4a", 0, 0.3946, 0.0975], ["O", "8b", 0.1367, 0.2039, 0.5235]], "relaxed_in": "r²SCAN", "starting_structure": "a measured one from the Crystallography Open Database"}, "values": {"net_doping_per_cm3": [1e+18, 1e+19, 1e+20, 1e+21], "seebeck_coefficient_microvolt_per_K": {"300 K": [-386, -197, -61, null], "600 K": [-477, -282, -112, null], "900 K": [-530, -334, -153, null]}, "seebeck_coefficient_with_scattering_by_density_of_states_microvolt_per_K": {"300 K": [-337, -156, -38, null], "600 K": [-428, -235, -77, null], "900 K": [-480, -285, -110, null]}, "seebeck_coefficient_by_axis_microvolt_per_K": {"a": {"300 K": [-386, -197, -61, null], "600 K": [-477, -282, -112, null], "900 K": [-530, -334, -152, null]}, "b": {"300 K": [-387, -198, -61, null], "600 K": [-477, -282, -113, null], "900 K": [-531, -334, -153, null]}, "c": {"300 K": [-386, -197, -61, null], "600 K": [-477, -282, -112, null], "900 K": [-530, -334, -153, null]}}, "conductivity_over_relaxation_time_1e18_per_ohm_m_s": {"300 K": [0.064, 0.63, 6.0, null], "600 K": [0.062, 0.62, 5.9, null], "900 K": [0.06, 0.6, 5.8, null]}, "conductivity_over_relaxation_time_by_axis_1e18_per_ohm_m_s": {"a": {"300 K": [0.061, 0.61, 5.8, null], "600 K": [0.06, 0.59, 5.7, null], "900 K": [0.058, 0.58, 5.6, null]}, "b": {"300 K": [0.063, 0.63, 6.0, null], "600 K": [0.062, 0.61, 5.9, null], "900 K": [0.06, 0.6, 5.8, null]}, "c": {"300 K": [0.066, 0.66, 6.3, null], "600 K": [0.064, 0.64, 6.2, null], "900 K": [0.063, 0.62, 6.0, null]}}, "fermi_level_above_the_conduction_band_bottom_eV": {"300 K": [-0.05, 0.02, 0.17, null], "600 K": [-0.16, -0.03, 0.16, null], "900 K": [-0.28, -0.1, 0.14, null]}, "conductivity_mass_in_electron_masses": {"300 K": [0.44, 0.45, 0.47, null], "600 K": [0.46, 0.46, 0.47, null], "900 K": [0.47, 0.47, 0.48, null]}, "seebeck_mass_in_electron_masses": {"300 K": [0.43, 0.44, 0.44, null], "600 K": [0.44, 0.44, 0.45, null], "900 K": [0.44, 0.44, 0.45, null]}, "highest_power_factor_over_relaxation_time_1e10_W_per_m_K2_s": {"300 K": 2.7, "600 K": 7.6, "900 K": 14}, "doping_at_that_power_factor_per_cm3": {"300 K": 3e+19, "600 K": 7e+19, "900 K": 1e+20}, "seebeck_coefficient_at_that_power_factor_microvolt_per_K": {"300 K": -129, "600 K": -131, "900 K": -135}, "gap_of_these_bands_eV": 3.77}, "ground_state": {"method": "r²SCAN", "program": "dft", "energy_above_hull_meV_per_atom": 0, "magnetic_order": "none"}, "notes_on_the_results": {"notes": ["The bands have a gap of 3.77 eV, against a gap of 3.78 eV without spin–orbit coupling.", "Within 0.3 eV of their bottom, the conduction bands have minima at Γ (one valley).", "A null Seebeck coefficient at one doping is where the Fermi level would lie over 0.5 eV beyond the gap, which wasn't calculated."]}, "run_times": {"this_property": ["r²SCAN+SOC single point with band energies, 3 runs (12 atoms, 75 k-points): from 11 s (bands at 27 k-points) to 20 s (bands at 80 k-points) on 16 vCPUs (Intel Xeon), summing to 47 s.", "BoltzTraP2, band interpolation and Boltzmann transport (12 atoms, 20 bands, 119 irreducible k-points): 9 s on 4 vCPUs (Intel Xeon).", "BoltzTraP2, band interpolation and search for valleys (12 atoms, 20 bands, 119 irreducible k-points): 3 s on 4 vCPUs (Intel Xeon).", "Together these used 13 vCPU-minutes."]}}